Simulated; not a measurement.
{"material": "amorphous SiO₂/largely crystalline HfO₂ with an oxide layer of C, at 10.9×10¹⁴ cations/cm²", "family": "thinner and thicker dipole layers between amorphous silica and largely crystalline hafnia", "design": {"dopant": "C", "codopant": null, "share": 50, "cations": 12}, "added_cations_1e14_per_cm2": {"C": 10.88}, "method": "Learned potentials made this structure. NEP89 quenched the two films, and PET-MAD relaxed them, and then, with every mass set to 25 u, melted the middle of the stack at 5000 K, held it at 3200 K for 4.5 ps, cooled it to 1400 K in 9 ps and then to 100 K, and relaxed it. r²SCAN at 500 eV (PAW, Γ point, dipole correction) then relaxed it for up to 12 steps, towards 0.12 eV/Å. Atoms tagged 0 stayed where the potentials put them, and those tagged 2 moved as one body. The undoped stacks' and crystalline oxides' values were calculated beforehand in the DFT code, with the same PAW files. A threshold shift is the vacuum step of a blank, which is the same stack with a layer of HfO₂, less this stack's. In trials with C alone, at eight cations a cell, no chain of bonds joined the silica to the hafnia in 12 of 16 cells. The shift of such a cell is that of two separate faces with the oxide between them, and not of a bonded gate stack. About half of the carbon was free CO₂. The blank's layer has as many cations as this one. What HSE06 adds to the blank is taken from a blank with eight. No cell was tested for whether bonds still join the silica to the hafnia.", "check_against_measurements": "At this dose the method failed its check. With La, Al and Y, mean shifts from the blank were 0.37 V off, where predicting no shift gives 0.29, though the three came out in the measured order. From the stack with no layer, which wasn't the check's zero, they were 0.20 V off. The measured values were interpolated or scaled from other doses, and the other elements and quantities are unchecked at this one. No measured shift was compared for C.", "limits": "There is no silicon channel, gate metal or fixed charge, and the layer was put at the interface by hand. The potentials have no explicit long-range electrostatics. PET-MAD's energies favour large dipoles more than r²SCAN's do, so it probably exaggerates differences between layers. The slab's free faces can set its gap. The melt's height is fixed by an assumed volume for each oxide, which the added thickness mostly repeats.", "note": "This is one small glass. Its step scatters from glass to glass by 0.6 to 1.2 V, depending on the layer, so only the mean of many is a prediction. A state's shares are as the DFT code divides it among the atoms, and another division would give other shares.", "zero_of_the_shifts": "The blank only adds HfO₂ to HfO₂, which should shift nothing, yet its vacuum step lies 0.41 ± 0.05 V from that of the stack with no layer, for an unknown cause. So the zero of these shifts is unsure by about that much, and those from the blank were mostly more negative than the measured ones.", "left_out_of_the_mean_because": "the gap was under 0.2 eV", "r2SCAN": {"vacuum_step_hafnia_less_silica_eV": -5.928, "slab_gap_eV": 0.08, "highest_filled_state_shares": {"O": 0.95, "Si": 0.05, "Hf": 0.0, "C": 0.0}, "lowest_empty_state_shares": {"O": 0.4, "Si": 0.0, "Hf": 0.6, "C": 0.0}, "threshold_shift_V": 3.904, "largest_force_left_eV_per_angstrom": 2.228, "dopants": {"C": {"effective_coordination_number": 1.98, "oxygen_bond_angstrom": 1.167, "share_of_its_oxygens_on_Si": 0.0, "share_of_its_oxygens_on_Hf": 0.25}}, "Si_O_Si_bridges": 48, "oxygens_on_one_Si": 1, "O_O_bonds": 0}, "structure_from_the_learned_potentials": {"cell_angstrom": [10.5, 10.5, 32.0], "elements": "O Si Si Si O O O Si O O O O O O O Si O O Si Si O O Si O O Si O O Si O Si O Si O Si O O O Si O O O O O Si Si O O O Si O O O O Si O O Si O O O O O Si O Si O Si Si Si O O O O O Hf O Hf O O Hf Hf Hf Hf Hf O O O Hf O O O O Hf O Hf O O O O O O O O O O O O O Hf O Hf Hf O Hf Hf O O O O Hf Hf O O O Hf O O Hf O Hf Hf Hf O O O Hf O O O O Hf O O C C C O O C O O O C O O O C O O O O O C C O O O C O O C O C O O O O C O", "tags": "111010100110101011000100100011101000011111101111011010101000010100111010111121111111212121222221221212221222122122211111211122211122221122122121111111111111111111111111111111111111", "positions_angstrom": [[0.69, 9.244, 10.99], [6.765, 10.32, 9.809], [1.365, 9.762, 13.948], [6.634, 8.382, 7.348], [3.213, 5.391, 11.479], [3.826, 2.789, 8.662], [8.3, 0.246, 10.022], [9.465, 2.589, 8.115], [0.504, 2.255, 7.651], [2.389, 3.257, 14.351], [0.992, 6.861, 12.448], [0.215, 10.23, 7.609], [6.142, 10.035, 11.259], [9.564, 5.928, 5.928], [5.873, 1.008, 9.174], [0.152, 10.073, 5.973], [0.749, 6.797, 15.695], [5.785, 6.166, 10.827], [8.408, 1.641, 5.678], [4.251, 2.934, 7.123], [5.741, 6.997, 7.349], [5.445, 1.761, 12.78], [5.97, 5.375, 7.27], [7.142, 5.053, 6.206], [2.99, 7.908, 11.293], [5.689, 0.572, 5.94], [8.088, 7.968, 6.804], [10.138, 7.206, 8.238], [0.904, 0.313, 11.298], [10.427, 9.026, 13.448], [7.024, 5.286, 10.163], [8.391, 1.663, 7.313], [4.68, 1.949, 9.774], [6.766, 9.087, 8.79], [2.854, 0.858, 5.986], [1.548, 0.157, 5.314], [4.211, 0.313, 5.27], [1.336, 0.918, 9.837], [9.869, 6.702, 9.776], [0.948, 6.182, 10.067], [5.372, 3.122, 10.592], [9.613, 5.67, 16.893], [10.076, 1.138, 11.724], [4.683, 4.481, 6.823], [0.071, 8.175, 12.075], [4.975, 0.411, 12.008], [4.578, 6.978, 13.08], [9.269, 2.562, 9.703], [3.076, 2.492, 6.061], [4.772, 5.681, 12.041], [8.457, 5.906, 9.67], [6.43, 4.784, 8.706], [9.416, 7.594, 11.094], [9.149, 4.119, 7.719], [3.629, 8.29, 12.774], [2.651, 0.53, 7.596], [2.46, 8.524, 13.893], [9.586, 7.378, 6.705], [9.504, 0.503, 5.28], [8.792, 3.213, 5.28], [6.974, 1.133, 5.09], [3.932, 0.942, 10.824], [6.045, 9.573, 6.435], [6.252, 3.106, 11.977], [5.433, 1.809, 6.977], [8.686, 4.574, 6.225], [1.758, 0.323, 12.696], [8.77, 1.55, 10.88], [2.056, 6.517, 11.25], [1.196, 0.878, 8.23], [7.623, 2.045, 11.876], [10.424, 8.464, 5.808], [8.469, 7.947, 23.181], [8.119, 10.174, 14.949], [1.435, 0.049, 23.039], [8.6, 6.849, 21.497], [10.178, 1.309, 25.095], [3.186, 4.139, 22.713], [10.222, 8.075, 21.275], [8.44, 2.691, 23.226], [4.921, 1.421, 21.664], [10.184, 4.136, 22.722], [10.211, 9.422, 22.794], [6.681, 9.317, 22.753], [6.678, 5.088, 26.484], [1.433, 5.26, 23.0], [4.929, 9.04, 26.848], [4.921, 2.716, 23.252], [4.929, 7.672, 25.378], [6.177, 8.952, 18.132], [3.174, 3.837, 24.898], [6.678, 6.556, 25.089], [10.181, 3.837, 24.901], [10.177, 5.086, 26.486], [3.176, 1.308, 25.092], [8.46, 1.42, 21.59], [4.925, 3.791, 26.848], [1.43, 9.036, 26.85], [4.735, 6.91, 16.299], [10.177, 6.556, 25.093], [3.209, 0.323, 21.241], [1.43, 3.79, 26.86], [1.427, 0.979, 26.91], [8.428, 0.983, 26.909], [3.241, 2.78, 21.273], [8.424, 6.234, 26.907], [6.685, 3.835, 24.9], [4.929, 0.981, 26.902], [3.122, 8.094, 21.27], [4.928, 2.422, 25.377], [6.685, 9.085, 24.894], [1.437, 1.49, 21.562], [1.427, 7.671, 25.375], [1.427, 6.233, 26.907], [8.428, 7.673, 25.376], [1.425, 6.735, 21.584], [6.655, 2.73, 21.259], [0.177, 2.565, 14.355], [10.192, 0.312, 21.241], [1.427, 7.98, 23.214], [10.178, 10.333, 26.481], [3.148, 9.431, 22.802], [8.606, 7.418, 19.154], [8.263, 5.228, 22.675], [3.18, 6.557, 25.093], [6.68, 10.337, 26.48], [10.18, 9.086, 24.894], [8.406, 10.468, 23.015], [6.696, 3.948, 22.848], [10.234, 5.585, 21.17], [1.427, 2.424, 25.384], [8.43, 2.426, 25.382], [3.177, 10.333, 26.479], [8.433, 3.791, 26.859], [6.671, 7.728, 21.305], [1.441, 2.75, 23.174], [3.177, 5.086, 26.484], [6.681, 1.308, 25.09], [4.951, 10.479, 23.08], [4.93, 6.233, 26.91], [8.431, 9.04, 26.851], [4.739, 6.883, 21.507], [3.177, 9.085, 24.893], [3.125, 5.599, 21.175], [1.289, 2.894, 14.339], [8.477, 0.489, 15.681], [5.713, 6.526, 15.8], [7.566, 3.28, 14.599], [8.363, 1.502, 19.243], [9.146, 8.294, 18.596], [1.581, 3.849, 18.148], [6.642, 0.218, 21.206], [10.151, 2.776, 21.283], [7.211, 4.795, 19.013], [4.878, 7.955, 23.191], [4.722, 0.235, 15.917], [7.395, 4.274, 11.35], [5.546, 8.137, 18.631], [1.512, 7.411, 19.009], [4.94, 7.296, 19.179], [5.39, 4.374, 12.799], [4.361, 9.726, 12.905], [7.172, 5.34, 20.047], [2.157, 8.243, 18.491], [7.354, 1.472, 18.648], [6.321, 1.457, 18.151], [2.809, 9.054, 18.006], [9.072, 4.942, 14.015], [10.428, 6.216, 16.26], [3.449, 1.829, 17.015], [5.143, 5.225, 22.592], [1.523, 2.828, 18.663], [6.728, 6.146, 15.399], [4.056, 1.027, 16.43], [8.792, 1.279, 16.481], [7.222, 4.256, 18.001], [1.299, 10.455, 15.365], [9.659, 9.157, 18.044], [8.32, 4.108, 14.291], [1.439, 1.809, 19.24]]}, "structure_after_r2SCAN": {"cell_angstrom": [10.5, 10.5, 32.0], "elements": "O Si Si Si O O O Si O O O O O O O Si O O Si Si O O Si O O Si O O Si O Si O Si O Si O O O Si O O O O O Si Si O O O Si O O O O Si O O Si O O O O O Si O Si O Si Si Si O O O O O Hf O Hf O O Hf Hf Hf Hf Hf O O O Hf O O O O Hf O Hf O O O O O O O O O O O O O Hf O Hf Hf O Hf Hf O O O O Hf Hf O O O Hf O O Hf O Hf Hf Hf O O O Hf O O O O Hf O O C C C O O C O O O C O O O C O O O O O C C O O O C O O C O C O O O O C O", "tags": "111010100110101011000100100011101000011111101111011010101000010100111010111121111111212121222221221212221222122122211111211122211122221122122121111111111111111111111111111111111111", "positions_angstrom": [[0.767, 9.27, 11.046], [6.768, 10.339, 9.773], [1.409, 9.937, 13.982], [6.634, 8.382, 7.348], [3.171, 5.397, 11.52], [3.826, 2.789, 8.662], [8.31, 0.22, 10.024], [9.465, 2.589, 8.115], [0.504, 2.255, 7.651], [2.989, 3.086, 13.883], [1.018, 6.938, 12.51], [0.215, 10.23, 7.609], [6.086, 10.017, 11.185], [9.564, 5.928, 5.928], [5.922, 1.086, 9.191], [0.152, 10.073, 5.973], [1.096, 5.706, 15.16], [5.748, 6.162, 10.817], [8.408, 1.641, 5.678], [4.251, 2.934, 7.123], [5.741, 6.997, 7.349], [5.477, 1.744, 12.793], [5.97, 5.375, 7.27], [7.142, 5.053, 6.206], [3.013, 7.913, 11.325], [5.689, 0.572, 5.94], [8.088, 7.968, 6.804], [10.138, 7.206, 8.238], [0.923, 0.355, 11.297], [10.484, 9.119, 13.523], [7.014, 5.29, 10.154], [8.391, 1.663, 7.313], [4.684, 1.974, 9.771], [6.766, 9.087, 8.79], [2.854, 0.858, 5.986], [1.548, 0.157, 5.314], [4.211, 0.313, 5.27], [1.343, 0.941, 9.84], [9.848, 6.764, 9.792], [0.925, 6.234, 10.117], [5.316, 3.153, 10.635], [9.482, 5.344, 16.094], [10.049, 1.084, 11.742], [4.683, 4.481, 6.823], [0.095, 8.245, 12.121], [4.983, 0.426, 11.978], [4.57, 6.977, 13.087], [9.288, 2.551, 9.711], [3.076, 2.492, 6.061], [4.749, 5.643, 12.001], [8.433, 5.973, 9.721], [6.43, 4.784, 8.706], [9.442, 7.668, 11.138], [9.149, 4.119, 7.719], [3.617, 8.342, 12.787], [2.651, 0.53, 7.596], [2.493, 8.661, 13.947], [9.586, 7.378, 6.705], [9.504, 0.503, 5.28], [8.792, 3.213, 5.28], [6.974, 1.133, 5.09], [3.931, 0.962, 10.819], [6.045, 9.573, 6.435], [6.261, 3.098, 11.971], [5.433, 1.809, 6.977], [8.686, 4.574, 6.225], [1.776, 0.43, 12.704], [8.769, 1.533, 10.865], [2.034, 6.55, 11.28], [1.196, 0.878, 8.23], [7.627, 2.027, 11.861], [10.424, 8.464, 5.808], [7.914, 7.798, 21.716], [7.732, 9.729, 13.284], [0.861, -0.11, 21.548], [8.029, 6.69, 20.003], [9.602, 1.18, 23.622], [2.602, 3.962, 21.228], [9.655, 7.912, 19.822], [7.872, 2.538, 21.75], [4.339, 1.276, 20.106], [9.618, 3.964, 21.228], [9.622, 9.258, 21.324], [6.105, 9.185, 21.27], [6.102, 4.959, 25.01], [0.853, 5.096, 21.547], [4.353, 8.911, 25.375], [4.351, 2.548, 21.755], [4.353, 7.543, 23.904], [5.641, 8.53, 16.84], [2.597, 3.708, 23.425], [6.101, 6.427, 23.616], [9.605, 3.708, 23.428], [9.601, 4.957, 25.013], [2.6, 1.179, 23.619], [7.888, 1.26, 20.094], [4.349, 3.662, 25.375], [0.854, 8.908, 25.376], [4.806, 6.536, 15.484], [9.601, 6.427, 23.62], [2.642, 0.152, 19.783], [0.854, 3.661, 25.387], [0.851, 0.85, 25.437], [7.851, 0.854, 25.436], [2.632, 2.611, 19.787], [7.848, 6.106, 25.434], [6.109, 3.706, 23.427], [4.353, 0.852, 25.429], [2.567, 7.935, 19.81], [4.352, 2.293, 23.904], [6.109, 8.956, 23.421], [0.856, 1.287, 20.028], [0.851, 7.542, 23.902], [0.85, 6.104, 25.434], [7.852, 7.544, 23.902], [0.85, 6.57, 20.111], [6.097, 2.61, 19.749], [0.689, 3.094, 13.43], [9.574, 0.131, 19.821], [0.861, 7.829, 21.757], [9.602, 10.204, 25.008], [2.585, 9.282, 21.318], [8.056, 7.394, 17.735], [7.687, 5.075, 21.195], [2.603, 6.428, 23.62], [6.104, 10.208, 25.006], [9.604, 8.957, 23.42], [7.812, 10.322, 21.553], [6.133, 3.791, 21.356], [9.669, 5.421, 19.719], [0.851, 2.295, 23.911], [7.854, 2.297, 23.909], [2.601, 10.204, 25.006], [7.857, 3.662, 25.386], [6.109, 7.606, 19.898], [0.856, 2.591, 21.69], [2.6, 4.957, 25.011], [6.105, 1.179, 23.617], [4.39, 10.342, 21.56], [4.353, 6.104, 25.437], [7.855, 8.911, 25.378], [4.177, 6.728, 20.044], [2.601, 8.956, 23.42], [2.555, 5.438, 19.764], [1.843, 3.066, 13.648], [8.099, -0.081, 14.13], [5.7, 6.593, 14.672], [7.95, 3.632, 14.097], [8.048, 1.279, 17.787], [8.794, 8.069, 17.109], [0.433, 2.392, 16.162], [6.089, 0.079, 19.718], [9.584, 2.606, 19.782], [6.675, 4.576, 17.578], [4.296, 7.819, 21.739], [4.089, 0.017, 15.478], [7.374, 4.276, 11.34], [5.094, 7.58, 17.19], [0.975, 6.985, 17.786], [4.543, 6.778, 17.883], [5.386, 4.394, 12.828], [4.407, 9.73, 12.898], [6.839, 5.218, 18.547], [1.759, 7.625, 17.182], [7.086, 1.207, 17.113], [6.108, 1.182, 16.528], [2.526, 8.249, 16.611], [9.334, 5.255, 13.18], [10.53, 5.507, 15.582], [3.179, 1.443, 17.078], [4.598, 5.06, 21.107], [0.614, 1.486, 16.829], [6.809, 6.593, 14.313], [3.479, 0.706, 16.187], [8.446, 0.562, 15.044], [6.495, 3.954, 16.638], [1.355, 10.698, 15.383], [9.484, 8.748, 16.495], [8.627, 4.432, 13.588], [0.667, 0.785, 17.813]]}, "run_times": ["melt and quench of 2 cells with the learned potential PET-MAD, 64 runs (180 atoms): 2,877 to 6,051 s each on 4 vCPUs (AMD EPYC, Intel Xeon).", "r²SCAN relaxation, 117 runs (180 atoms): 285 to 1,718 s each on 16 vCPUs (AMD EPYC, Intel Xeon).", "HSE06 single point, 3 runs (180 atoms): 545 to 676 s each on 16 vCPUs (AMD EPYC).", "r²SCAN relaxation, 4 runs (180 atoms): 902 to 1,943 s each on 16 vCPUs (AMD EPYC, Intel Xeon)."]}